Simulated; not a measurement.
{"formula": "CsMnF3", "space_group": "Pm-3m", "property": "magnetic ground state among collinear orders", "method": {"name": "r²SCAN+U (U = 1.7 eV on Mn)", "program": "dft", "known_error": "On oxides and halides with a U in our tests, it told rightly whether a magnet has a net moment or is an antiferromagnet in 158 of 184, missed measured ordered moments by 0.3 μB on average, and gave an order to 10 of 11 that really have none. Its competing phases and elements may have used one too. Put on one zero, their energies agreed within 0.13 meV per atom in nine of ten, but about one magnetic run in fifty ended in another state."}, "notes": ["The moments are spins alone, and a site's is that within a sphere whose radius is about 0.4 of its atom's shortest bond.", "In our tests on five chlorides and bromides, the gap in r²SCAN with a U was up to 1.5 eV too narrow. We have tested no fluoride, whose gap may be several eV too narrow."], "caution": "Some of these results are doubtful; see the notes after them.", "structure": {"cell": {"a": 4.333}, "sites": [["Cs", "1a", 0, 0, 0], ["Mn", "1b", 0.5, 0.5, 0.5], ["F", "3c", 0, 0.5, 0.5]], "relaxed_in": "r²SCAN+U (U = 1.7 eV on Mn)", "starting_structure": "a calculated one from the Materials Cloud three-dimensional crystals database, as copied in the data set Massive Atomic Diversity"}, "values": {"magnetic_order": "antiferromagnetic", "kind_of_order_is_decided_in_this_method": true, "net_moment_μB_per_formula_unit": 0.0, "site_moments_μB": {"Mn": [4.31, -4.31]}, "list_of_orders": [{"order": "the ground state's order (spins opposed in all of the Mn–Mn pairs at 4.33 Å)", "energy_meV_per_magnetic_atom": -22}, {"order": "spins opposed in 2/3 of the Mn–Mn pairs at 4.33 Å", "energy_meV_per_magnetic_atom": -15.0}, {"order": "spins opposed in 1/3 of the Mn–Mn pairs at 4.33 Å", "energy_meV_per_magnetic_atom": -7.9}, {"order": "parallel spins", "energy_meV_per_magnetic_atom": 0}]}, "ground_state": {"method": "r²SCAN+U", "program": "dft", "energy_above_hull_meV_per_atom": 0}, "notes_on_the_results": {"notes": ["By their coarse meshes of k-points, the list's energies can be several meV off.", "Spins are opposed in all of the Mn–Mn pairs at 4.33 Å and in none at 6.13 Å. The spins form alternating (111) layers, 2.5 Å apart. The pairs that F bridges at over 140° are Mn–F–Mn at 4.33 Å (180°), all opposed.", "This is the lowest state found from four collinear starts. The list's distances and energies, per Mn, are from rougher runs with fewer k-points, on the structure relaxed from parallel spins. With the full k-points, and relaxed only where that promised a gain, this state lies 22 meV per Mn below parallel spins. Relaxing this order promised next to no gain, so its structure is the one to which the parallel start relaxed."]}}